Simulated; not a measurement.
{"step": "Hf(HCl)NCl3* → HfNCl3* + HCl*", "face": "HfN(100)", "about": "Part of a network of reactions for the thermal atomic layer deposition of HfN on itself. The slab was cut from the crystal at rev-vdW-DF2's lattice (a = 4.529 Å), and is 6.9 Å thick, with its lowest 50% of atoms held and Hf and N outermost. In rev-vdW-DF2 it had the lowest surface energy of 6 endings with the film's own formula, of 6 low-index faces that aren't polar, each in its smallest cell. In rev-vdW-DF2's tests of this slab with Cl, CO and an adatom, a finer k-mesh than the energies' moved an energy of adsorption by up to 0.02 eV (1.1%), a wider cell (where the site was the same) by 0.01 eV (0.6%), and more held layers by 0.07 eV (3.0%), where the percentages are of those energies' mean size. Its low work function can bring the program's warning of density in the vacuum, but 7.5 Å more vacuum moved the energies of NH₃, NH₂ and Br by at most 0.001 eV (0.1% of their binding). Vibrations are taken on a rigid slab, so by the reduced mass the stretch of a bond to one of its N, other than H's, can be a quarter or more too low.", "method": "Plane-wave PAW DFT in our DFT code. rev-vdW-DF2 made the structures and vibrations, from starts that learned potentials proposed, and r²SCAN+rVV10, optB88-vdW and RPBE are single points on those structures. optB88-vdW is close kin to rev-vdW-DF2, so their agreement shows little, and RPBE has no dispersion, so it binds large fragments too weakly. A star marks what is adsorbed. Each fragment is alone in its cell on a clean face, where a film that grows is crowded and rough. Energies are electronic, with no zero-point energy unless they say so. The slab is Hf40N40, with its lowest 40 atoms held, in a cell of 1.03 nm² by 25 Å, with a dipole correction. Its k-mesh is 2×2 shifted for structures and 3×3 for energies, which are extrapolated from a Gaussian smearing of 0.2 eV. Each energy had a search for lower electronic states. rev-vdW-DF2's also tested for a magnet, and the other methods have spin only where it found one. Wavenumbers are with the slab held still, so by the reduced mass the stretch of a bond to one of its atoms is too low, by up to about half where that atom is much the lighter. Reactants and products are each at their lowest found, and apart, from runs that aren't among those timed here. Atoms count as bonded within 1.22 times the sum of their covalent radii plus 0.1 Å, and hollows of different stacking aren't told apart.", "search": "The learned potential PET-MAD began 18 scans and 40 guesses with the bonds half made, and refined the lowest, which it also tried at 24 other places. Another learned potential climbed from 32 copies of the lowest tops. DFT tried 2 of the lowest paths, and a lower one may exist. Moves between sites and conformers are taken to be faster than the step. One calculator jumped between all these structures, which is the likely cause of any warning on its trajectory's energy.", "known_errors": ["Against 15 barriers of small molecules on Ru, Rh, Ir and NiAl, derived from measurements (three are those of functionals that match molecular beams, one of them RPBE), the mean absolute error was 0.41 eV (46% of the mean size) in rev-vdW-DF2, 0.50 (55%) in r²SCAN+rVV10, 0.35 (39%) in optB88-vdW and 0.16 (18%) in RPBE. On average rev-vdW-DF2 put the 7 from the gas 0.56 eV (77%) too low, the 5 splittings on the surface 0.29 eV (31%) too low and the 3 recombinations 0.28 eV (22%) too high. In rev-vdW-DF2, 29 differences between them of over 0.2 eV (0.87 on average) were 58% off, and 86% had the right sign. So rev-vdW-DF2 missed our pass mark (0.2 eV and 25%, with differences under 50% off and 85% right in sign). RPBE met it. Trends between faces are barely tested. No measured case had a halogen, a precursor or a large ligand, or was on Mo or a silicide.", "In all 26 whole reactions that were checked against tabulated enthalpies (of metal halides, carbonyls and RuO₄), all four methods put the way from the gaseous precursor to the film too far uphill, by a mean 1.6 to 1.9 eV a molecule (47% to 57% of the mean size). Their spread doesn't show this error, and how it's shared among the steps is unknown.", "A random 162 steps were searched again on PET-MAD alone, about three times as hard and from another seed. In rev-vdW-DF2 its top was over 0.1 eV lower (about 14% of a typical barrier) in 24, and that much higher in 11. Only 10 of the lower ones were converged saddles that lead to the products, and those were at most 0.5 eV lower.", "As a test of the program alone, VASP made r²SCAN+rVV10 single points on the same structures for 1099 steps of smaller fragments without spin. Its barriers differed from our DFT code's by a mean 0.004 eV (0.6% of their mean size), and by at most 0.03."], "outcome": "On the lowest proposed path DFT couldn't converge this step's saddle, so the barrier is only an estimate, which may be too high or too low. The top is no stationary point: DFT relaxed it with its reacting coordinates held where PET-MAD's path was highest, and with springs on any other bond within the adsorbate that was about to part. ", "in_rev-vdW-DF2": {"apart": {"Hf(HCl)NCl3*": "Hf to 4 Hf and 1 N; Cl to 1 Hf (×3); N to 1 Hf", "HfNCl3*": "Hf to 4 Hf and 1 N; Cl to 1 Hf (×3); N to 1 Hf"}, "at_the_top": {"bonds_to_the_slab_Å": {"Hf1–N(s)": [2.14], "Hf1–Hf(s)": [3.0, 3.27, 3.28, 3.41], "Cl4–Hf(s)": [2.61], "Cl5–Hf(s)": [2.61], "Cl6–Hf(s)": [2.61], "N7–Hf(s)": [1.97]}, "own_bonds_Å": {"Cl2–H3": 1.3, "Hf1–Cl4": 2.52, "Hf1–Cl5": 2.53, "Hf1–Cl6": 2.74, "Hf1–N7": 1.89}, "bader_charge_e": -1.49, "bader_charges_e": {"Hf1": 2.06, "Cl2": -0.33, "H3": 0.29, "Cl4": -0.69, "Cl5": -0.7, "Cl6": -0.72, "N7": -1.39}, "work_function_eV": {"clean": 2.87, "with_it": 4.41}, "d_band_centre_of_the_bonded_atoms_when_clean_eV": 1.44, "largest_move_of_a_slab_atom_Å": 0.37, "wavenumbers_cm-1": "21i 25 56 73 87 91 123 131 153 168 186 193 219 248 268 270 294 336 632 755 2667", "structure_Å": "Hf1 0.00 0.00 2.25; Cl2 4.03 0.84 4.99; H3 3.48 0.12 4.05; Cl4 1.32 2.12 2.57; Cl5 -0.92 -2.33 2.57; Cl6 2.41 -1.26 2.56; N7 -1.69 0.85 2.15; Hf(s) 2.26 -1.13 -0.04; Hf(s) -0.87 -2.17 -0.04; Hf(s) 1.22 2.01 -0.04; Hf(s) -1.96 0.99 0.21; N(s) 0.17 -0.08 0.12"}}, "notes": ["HCl* has no energy, as it relaxed to Cl* + H*."], "doubts": ["Some of these results are doubtful; see the notes after them."], "notes_on_the_results": {"doubts": ["No minimum was found for HCl on this face, so the barrier leaves out the products. With HCl as a gas they lie 0.48 eV above the reactants in rev-vdW-DF2, and 0.18 eV above this top, so freeing it takes at least that much more."]}, "run_times": ["a search for a fragment's poses with the learned potential PET-MAD (87 atoms): 579 s on 16 vCPUs (AMD EPYC).", "a search for a step's saddles with the learned potential PET-MAD (87 atoms): 837 s on 16 vCPUs (Intel Xeon).", "rev-vdW-DF2 search for a saddle and its ends in our DFT code, with the learned potential PET-MAD choosing the steps (87 atoms): 2,882 s on 16 vCPUs (Intel Xeon).", "rev-vdW-DF2 relaxation of a slab in our DFT code (80 atoms): 41 s on 16 vCPUs (AMD EPYC).", "rev-vdW-DF2 single point on a slab in our DFT code, with a search for lower electronic states, 3 runs (80 to 87 atoms): 50 to 641 s each on 16 vCPUs (AMD EPYC, Intel Xeon).", "r²SCAN+rVV10 single point on a slab in our DFT code, with a search for lower electronic states, 2 runs (80 to 87 atoms): 185 to 573 s each on 16 vCPUs (AMD EPYC, Intel Xeon).", "optB88-vdW single point on a slab in our DFT code, with a search for lower electronic states, 2 runs (80 to 87 atoms): 63 to 68 s each on 16 vCPUs (AMD EPYC).", "RPBE single point on a slab in our DFT code, with a search for lower electronic states, 2 runs (80 to 87 atoms): 60 to 72 s each on 16 vCPUs (AMD EPYC, Intel Xeon).", "searches for saddles and their ends with a learned potential, and not DFT (87 atoms): 26 s on one shared H100.", "rev-vdW-DF2 force constants of an adsorbate by finite differences in our DFT code, 2 runs (87 atoms): 905 to 1,127 s each on 16 vCPUs (Intel Xeon)."]}